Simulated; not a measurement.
{"formula": "NbCo2Zn", "space_group": "Fm-3m", "property": "magnetic ground state among collinear orders", "method": {"name": "r²SCAN", "program": "dft", "known_error": "On metals of V to Ni other than oxides and halides in our tests, it told rightly whether a magnet has a net moment or is an antiferromagnet in 82 of 96, made strong magnets' net moments 14% too large on average, and gave moments to 13 of 22 that have no magnetic order. Its competing phases and elements may have used one too. Put on one zero, their energies agreed within 0.13 meV per atom in nine of ten, but about one magnetic run in fifty ended in another state."}, "notes": ["The moments are spins alone, and a site's is that within a sphere whose radius is about 0.4 of its atom's shortest bond.", "Plain r²SCAN's moments in the antiferromagnetic metals that we tested were about right where the measured ones are large, but 1 to 2 μB too high where those are about 2 μB or less. Plain r²SCAN also gives moments, small or large, to many metals that have no magnetic order."], "caution": "Some of these results are doubtful; see the notes after them.", "values": {"magnetic_order": "antiferromagnetic", "kind_of_order_is_decided_in_this_method": true, "net_moment_μB_per_formula_unit": 0.0, "site_moments_μB": {"Co": [1.37, -1.37]}, "list_of_orders": [{"order": "the ground state's order (spins opposed in 1/3 of the Co–Co pairs at 2.94 Å)", "energy_meV_per_magnetic_atom": -75}, {"order": "spins opposed in half of the Co–Co pairs at 2.94 Å", "energy_meV_per_magnetic_atom": -15.9}, {"order": "parallel spins (0.8 μB on Co)", "energy_meV_per_magnetic_atom": 0}, {"order": "spins opposed in 2/3 of the Co–Co pairs at 2.94 Å (1.1 μB on Co)", "energy_meV_per_magnetic_atom": 33}, {"order": "spins opposed in all of the Co–Co pairs at 2.94 Å (1.0 μB on Co)", "energy_meV_per_magnetic_atom": 119}]}, "structure": {"cell": {"a": 5.924}, "sites": [["Nb", "4a", 0, 0, 0], ["Co", "8c", 0.25, 0.25, 0.25], ["Zn", "4b", 0.5, 0.5, 0.5]], "relaxed_in": "r²SCAN", "starting_structure": "a calculated one from the Open Quantum Materials Database"}, "ground_state": {"method": "r²SCAN", "program": "dft", "energy_above_hull_meV_per_atom": 0}, "notes_on_the_results": {"notes": ["By their coarse meshes of k-points, the list's energies can be several meV off.", "Spins are opposed in 1/3 of the Co–Co pairs at 2.96 Å and in 2/3 at 4.19 Å. The spins form alternating (100) layers, 3.0 Å apart.", "This is the lowest state found from eight collinear starts. The list's distances and energies, per Co, are from rougher runs with fewer k-points, on the structure relaxed from parallel spins. With the two compared states relaxed and with the full k-points, this state lies 95 meV per Co below parallel spins. The list leaves out further states, from +30 up.", "In its magnetic order, a distortion strains the crystal by up to 2.6%, which is averaged out in the structure that is given."]}}